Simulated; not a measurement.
{"property": "XPS core-level shifts at a defect", "host": "zinc-blende GaAs", "formula": "GaAs", "space_group": "F-43m", "defect": "As on a site of Ga next to As on a site of Ga", "symbol": "As_Ga–As_Ga(+2)", "charge": 2, "series": ["Core-level shifts of the host's atoms around native defects in zinc-blende GaAs"], "method": "Every value is calculated by DFT, and not measured, in the plane-wave PAW program VASP 6.6.1. The cell has 216 sites, on a lattice from r²SCAN in our DFT code, with one mean-value k-point, a cutoff of 410 eV, a finer grid for the density than usual and the PAW files As_GW and Ga_GW. The Ga that gets a hole has Ga_d_GW instead, whose d shell is in the valence, both with the hole and without, but not in the relaxation or the table of atoms. The start is the lowest state of this charge in an earlier search of many sites, shapes and spins, in r²SCAN and HSE06. Its relaxation is in the meta-GGA r²SCAN, as a closed shell. That state's bonds, charges and core levels are used to choose at most three atoms, within 5.5 Å of the defect. On that structure, r²SCAN, the screened hybrid HSE06 and the GGA PBEsol give each one's binding energy as the difference of two total energies (ΔSCF), without and with a whole core hole. Its electron leaves the cell, the valence electrons relax, and the atoms and the other core electrons are held. The hole has no spin, and there is no spin–orbit coupling. Such an energy holds a constant of the PAW file, so only its shift is given, from a reference in the same supercell. Our own code aligns each cell with the perfect one by its far atoms' core levels, and takes out the potential of a charged defect's images, as Kumagai and Oba's point charges (Phys. Rev. B 89, 195205) in the crystal's calculated static permittivity. Bader charges are from critic2, with the smooth valence density summed in the whole density's basins, so they can differ from all-electron ones. The warm-ups start from neutral atoms' density, which in a charged cell draws a harmless warning from VASP's mixer (BRMIX).", "definitions": "A positive shift is to a higher binding energy. It's that between two peaks of one sample, with one Fermi level, in the limit of few defects. A defect that moves the Fermi level also moves all the peaks together, which isn't counted. A charged defect's own potential is counted, with no screening by free carriers or by a nearby defect of the other sign. The initial-state part is from the Kohn–Sham core level in the ground state, and the screening part is the rest, which is negative where the electrons screen the hole better than at the reference. The final state is the one that an SCF with a closed shell reached, and there are no satellites, widths or intensities. Few atoms lie beside a dilute defect, so a shift doesn't show that its peak could be seen. A small v is a vacancy.", "lab_check": "This method missed its lab check, whose mark was a mean miss of 25%. On 36 shifts of a host's atom with one or two known bonds changed, r²SCAN's mean miss was 0.63 eV, or 56% of the measured shifts' mean size (59% in HSE06 and 52% in PBEsol). Of the 34 that were measured at 0.3 eV or more, it gave 33 the right sign and 1 almost no shift, but it gave the smaller shift of Si–H in silicon the wrong sign. All are lines of O, C, Si, Ge or As, so no metal's line was checked, and none was measured at a lone defect in a bulk crystal. They are of the same bond at a surface, at an interface or in a film, where its strain, screening and charge differ. Our shift was too large in 13 of the 14 where our defect was charged (mostly O–H), and too small in 15 of the 22 where it was neutral. On 6 shifts between two forms of a guest, mostly in heavily doped or implanted samples, r²SCAN's mean miss was 2.55 eV (89%), with every sign right. Most of that miss is from two shifts in SiO₂ between forms of opposite charge, which it made about 2.5 times too large.", "known_error": "In our tests in r²SCAN, a cell about twice as large moved 35 shifts at 16 charged defects by a mean 0.02 eV (1.5% of their mean size) and at most 0.08, and 12 shifts at 6 neutral ones by a mean 0.04 eV (6%) and at most 0.15, at a deep defect in silicon. A cutoff of 600 eV with harder PAW files for the light elements moved 20 shifts by a mean 0.01 eV (0.7%). Like atoms' core levels in the perfect cells differ by up to 0.04 eV, and mostly by under 0.01, so a shift of under 0.1 eV means little. Searching 61 defects again, with three times the random moves, found a lower state at 7 of their 183 stable charges (4%).", "notes": ["With one k-point, atoms that should be alike beside a deep defect in silicon can differ in their places and shifts, and the most shifted of them is the one given. This host's narrow gap probably gives it the same error.", "This PAW file for As freezes the shallow 3d shell that holds the hole, which can put its shifts off, above all beside O or F. "], "lines": [{"line": "As 3d", "atom": "As1", "which": "part of the defect itself, on no site of As's own or sharing one", "neighbours_in_r²SCAN": "4 As at 2.47 to 2.51 Å", "Bader_charge_in_r²SCAN_e": 0.1, "against": "the line of As in the perfect crystal", "note": "With the hole the far atoms feel only part of the charge that they do of a hole in the perfect crystal (66% in r²SCAN and 74% in HSE06). So some charge may have fallen towards that hole, or another final state may lie close by, and this shift is less sure.", "shift_eV": {"r²SCAN": 1.62, "HSE06": 1.65}, "no_value": {"PBEsol": "With the core hole, the far atoms feel about half of the usual charge or less, by a rough test of ours. So unless a filled defect level is only polarised, the valence band may have given the defect much of an electron, leaving a hole spread over the cell, whose energy this cell can't give."}, "agreement_between_methods": "The two methods agree on the sign. They span 0.03 eV, or 2% of their mean size.", "parts_in_r²SCAN_eV": {"initial_state": 1.89, "screening": -0.27}, "alignment_and_images_included_in_r²SCAN_eV": 0.34, "reference_sites_in_r²SCAN": [{"neighbours": "4 Ga at 2.45 Å", "Bader_charge_e": -0.67}]}, {"line": "Ga 2p", "atom": "Ga17", "which": "of the Ga at and around the defect, the one with the largest initial-state shift, which is on or near a site of its own, 4.1 Å from the nearest part of the defect", "neighbours_in_r²SCAN": "4 As at 2.42 to 2.50 Å", "Bader_charge_in_r²SCAN_e": 0.67, "against": "the line of Ga in the perfect crystal", "shift_eV": {"r²SCAN": 0.62, "HSE06": 0.64, "PBEsol": 0.57}, "agreement_between_methods": "The three methods agree on the sign. They span 0.07 eV, or 11% of their mean size.", "parts_in_r²SCAN_eV": {"initial_state": 0.64, "screening": -0.02}, "alignment_and_images_included_in_r²SCAN_eV": 0.33, "reference_sites_in_r²SCAN": [{"neighbours": "4 As at 2.45 Å", "Bader_charge_e": 0.67}]}], "structure_in_r²SCAN": {"shape": "One As lies on a 4-fold site of Ga, with 4 As at 2.47 to 2.51 Å. One As lies on a 4-fold site of Ga, with 4 As at 2.47 to 2.51 Å. Those two atoms are 4.52 Å apart.", "largest_force_eV_per_Å": 0.03, "triplet_above_the_closed_shell_at_this_structure_and_k_point_eV": 0.73, "nearest_and_most_shifted_atoms": {"columns": "atom, x, y and z (Å from the defect's middle), Bader charge (e), and initial-state shift (eV; As 3d and Ga 2p) from its own site in the perfect crystal, or for one of the defect's own atoms from its reference. The initial-state shifts of Ga are rough here, with the d shell frozen, which has moved them by up to 0.6 eV, or more than their size", "rows": ["As1 -1.598 0.000 1.598 +0.10 +1.89", "As2 1.598 0.000 -1.598 +0.10 +1.89", "As3 -3.068 -1.344 3.055 -0.48 +0.74", "As4 3.055 -1.344 -3.068 -0.48 +0.74", "As5 2.879 1.508 -0.073 -0.45 +1.06", "As6 -0.073 1.508 2.879 -0.45 +1.06", "As7 0.067 1.505 -2.882 -0.46 +1.04", "As8 -2.882 1.505 0.067 -0.46 +1.04", "As9 -0.010 -1.096 -0.010 -0.31 +0.78", "Ga10 -1.428 -2.747 4.290 +0.67 +0.42", "Ga11 4.291 -2.747 -1.427 +0.67 +0.42", "Ga12 1.419 -2.748 -4.303 +0.67 +0.42", "Ga13 -4.303 -2.748 1.419 +0.67 +0.42", "Ga14 -4.403 0.180 4.396 +0.66 +0.22", "Ga15 4.396 0.180 -4.403 +0.66 +0.22", "Ga16 1.378 -2.671 1.378 +0.65 +0.49", "Ga17 -1.359 2.879 -1.358 +0.67 +0.73"]}, "primitive_cell_Å": ["2.8340 -2.8341 0.0000", "-2.8340 0.0000 -2.8340", "2.8340 2.8341 0.0000"], "supercell_matrix": [[3, 6, 3], [3, 0, 3], [3, 0, -3]], "nearest_image_Å": 17}, "run_times": ["r²SCAN relaxation in VASP, with core levels and a triplet's single point (216 atoms): 2,206 s on 16 vCPUs (AMD EPYC).", "r²SCAN relaxation of the perfect cell in VASP, with core levels (216 atoms): 655 s on 16 vCPUs (AMD EPYC).", "r²SCAN single point in VASP, and its Bader charges in critic2, 2 runs (216 atoms): 910 to 976 s each on 16 vCPUs (AMD EPYC, Intel Xeon).", "r²SCAN single points without a core hole and with each, in VASP, from a semilocal warm-up, 4 runs (216 atoms): 730 to 1,877 s each on 16 vCPUs (AMD EPYC).", "HSE06 single point without a core hole, in VASP, from a semilocal warm-up, 4 runs (216 atoms): 1,531 to 2,666 s each on 16 vCPUs (AMD EPYC).", "HSE06 single point with a core hole, in VASP, from a semilocal warm-up, 4 runs (216 atoms): 1,613 to 2,969 s each on 16 vCPUs (AMD EPYC, Intel Xeon).", "PBEsol single points without a core hole and with each, in VASP, from a semilocal warm-up, 4 runs (216 atoms): 515 to 630 s each on 16 vCPUs (AMD EPYC).", "PBEsol single point without a core hole, in VASP, from a semilocal warm-up (216 atoms): 140 s on 16 vCPUs (Intel Xeon)."]}